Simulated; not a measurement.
{"formula": "CrVMoO7", "space_group": "P-1", "property": "band gap", "method": {"name": "HSE06, without phonons or spin–orbit coupling", "program": "dft", "known_error": "In our tests on 44 magnetic insulators of 3d metals, HSE06 missed the measured gap, mostly an edge of absorption, by 0.7 eV on average, and was usually too wide."}, "notes": ["Whether the gap is direct is judged in the zone of the magnetic cell, which is twice as large as the crystal's primitive cell and folds its bands.", "Excitations within a partly filled d shell can absorb light far below this gap.", "The remaining notes are on the crystal's structure and ground state.", "r²SCAN+U can choose the wrong magnetic order, or give one to a crystal that really has none."], "structure": {"cell": {"a": 5.522, "b": 6.608, "c": 7.867, "alpha": 83.85, "beta": 90.49, "gamma": 78.25}, "sites": [["Cr", "2i", 0.1732, 0.3124, 0.0951], ["V", "2i", 0.3112, 0.7604, 0.164], ["Mo", "2i", 0.2875, 0.7898, 0.6091], ["O", "2i", 0.0591, 0.6822, 0.7181], ["O", "2i", 0.108, 0.6234, 0.0745], ["O", "2i", 0.2062, 0.0123, 0.1119], ["O", "2i", 0.2092, 0.0539, 0.5972], ["O", "2i", 0.3366, 0.7034, 0.3926], ["O", "2i", 0.4105, 0.3093, 0.9149], ["O", "2i", 0.437, 0.2911, 0.2649]], "relaxed_in": "r²SCAN+U (U = 1 eV on Cr, 1 eV on V and 2.7 eV on Mo)", "starting_structure": "a measured one from the Crystallography Open Database"}, "values": {"band_gap_eV": 3.75, "gap_type": "indirect", "least_direct_gap_eV": 3.8, "sizes_of_the_largest_moments_within_atomic_spheres_μB": {"Cr": 2.38}}, "ground_state": {"method": "r²SCAN+U", "program": "dft", "energy_above_hull_meV_per_atom": 5, "band_gap_eV": 2.49, "magnetic_order": "antiferromagnetic"}, "run_times": {"this_property": ["HSE06 single point with band energies (40 atoms, 18 k-points, bands at 2 k-points, spin-polarised): 6.3 min on 32 vCPUs (AMD EPYC)."]}}